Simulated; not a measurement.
{"material": "Ge/Zn₀.₆₈₇₅Cd₀.₃₁₂₅S on Ge(110)", "family": "junctions between semiconductors of different families", "design": {"substrate": "Ge", "face": "110", "first": "Ge", "second": "Zn0.6875Cd0.3125S"}, "junction": "Ge/Zn₀.₆₈₇₅Cd₀.₃₁₂₅S on Ge(110)", "substrate": "Ge", "face": "110", "method": "VASP. Each layer is strained to the substrate's lattice and relaxed in r²SCAN+rVV10. Its band edges are HSE06's, plus the shift that spin–orbit coupling gives the valence edge in r²SCAN. A superlattice of the two, relaxed in r²SCAN, lines them up. An alloy's conduction edge is the centre of its lowest unfolded valley. Its valence edge comes from the centre of its cell's three top levels, split again by the standard three-band formula, with its parents' calculated splitting under this strain and the cell's own strength of spin–orbit coupling.", "check_against_measurements": {"summary": "Against 14 measured junctions between families, the barrier for holes missed by 0.38 eV on average and by up to 0.75. Ten have germanium or its tin alloy as one side, six of them from one laboratory, and all ten steps came out too large in size. Only two join a III–V to a II–VI, and both came out about 0.2 eV too small. The other two, with silicon and copper chloride, came out 0.6 eV too small, and silicon-rich layers were left out of these rules after that was seen. Ten were measured on (001), where the offset depends on the interface's make-up, and all were calculated on (110). Barriers for electrons missed by 0.34 on average, their changes were no better than predicting none, and the gaps weren't scored.", "properties": {"barrier for holes": {"bar": "missed, with values 0.38 eV off on average against a bar of 0.34, though its error in a change is 0.17 where predicting no change has 0.49", "least_change_taken_as_resolved": "0.65 eV"}}, "failed": {"barrier for electrons": "an error in a change of 0.34 eV, against a bar of 0.17 and 0.33 for predicting no change"}}, "limits": "The atoms are at rest and the interfaces abrupt. Each layer is taken as coherent and uniform, whether or not it could be grown so. This method's gaps are mostly too small, by up to about 0.3 eV in cubic III–V compounds, 0.5 in cubic II–VI ones and 0.9 in ZnO, so it can close a narrow gap that is really open. Real interfaces between families mix and dope each other, which is left out. Against the centre of the top levels in cells of 256 atoms, in r²SCAN without spin–orbit coupling, an alloy's valence edge was mostly within 0.04 eV, but up to 0.12 too low in alloys of very unlike anions, whose highest, partly localised level lay up to 0.18 above it. The small cell also mixes the valleys, so the conduction edge can lie 0.3 eV above the cell's lowest level, and is then uncertain by about 0.1.", "definition": "A barrier is the step in energy that a carrier meets in passing from the first layer into the second, as the mean of the superlattice's two interfaces. For electrons it is the second layer's conduction edge less the first's, and for holes the first layer's valence edge less the second's.", "barriers_eV": {"HSE06": {"electrons": -0.134, "holes": 1.9}, "HSE06 with spin–orbit coupling": {"electrons": -0.134, "holes": 1.993}}, "alignment_as_calculated": "of type II, with electrons in the second layer and holes in the first, whose edges lie 0.58 eV apart (within the method's error of touching), though its smaller barrier is near enough to zero for the method's error to change the type", "first_layer": {"material": "Ge", "cell": "four atoms", "unstrained_a_by_Vegards_law_A": 5.65, "mean_strain_in_plane_percent": 0.0, "strain_along_growth_axis_percent": -0.0, "mean_tensile_stress_in_plane_GPa": -0.1, "mean_bond_lengths_A": {"Ge–Ge": 2.447}, "band_gap_eV": {"HSE06": 0.812, "HSE06 with spin–orbit coupling": 0.716}, "HSE06_valleys_above_conduction_edge_eV": {"L": [-0.0, -0.0, 0.0, 0.0], "Γ": [0.09], "Δ": [0.24, 0.24, 0.24], "X": [0.44, 0.44, 0.44]}, "r2SCAN_splitting_of_top_two_valence_bands_eV": 0.0, "structure_before_relaxing": {"cell_A": [[3.995, 0.0, 0.0], [0.0, 5.65, 0.0], [0.0, 0.0, 3.995]], "symbols": ["Ge", "Ge", "Ge", "Ge"], "positions_A": [[0.0, 0.0, 0.999], [0.0, 1.412, 2.996], [1.998, 2.825, 2.996], [1.998, 4.238, 0.999]]}, "structure_after_relaxing": {"cell_A": [[3.995, 0.0, 0.0], [0.0, 5.65, 0.0], [0.0, 0.0, 3.995]], "symbols": ["Ge", "Ge", "Ge", "Ge"], "positions_A": [[0.0, 0.0, 0.999], [0.0, 1.412, 2.996], [1.998, 2.825, 2.996], [1.998, 4.238, 0.999]]}}, "second_layer": {"material": "Zn0.6875Cd0.3125S", "cell": "one special quasirandom structure of 32 atoms", "unstrained_a_by_Vegards_law_A": 5.525, "mean_strain_in_plane_percent": 2.26, "strain_along_growth_axis_percent": -1.9, "mean_tensile_stress_in_plane_GPa": 2.9, "mean_bond_lengths_A": {"Cd–S": 2.532, "Zn–S": 2.365}, "band_gap_eV": {"HSE06": 2.578, "HSE06 with spin–orbit coupling": 2.575}, "HSE06_valleys_above_conduction_edge_eV": {"Γ": [0.0], "L": [1.4, 1.41, 1.68, 1.67], "X": [1.67, 1.67, 1.59], "Δ": [1.8, 1.8, 1.76]}, "splitting_of_top_two_valence_bands_from_its_parents_under_this_strain_eV": 0.185, "small_cells_own_highest_level_above_the_valence_edge_eV": 0.018, "structure_before_relaxing": {"cell_A": [[7.99, 0.0, 0.0], [0.0, 11.3, 0.0], [0.0, 0.0, 7.709]], "symbols": ["Zn", "S", "Zn", "S", "Cd", "S", "Zn", "S", "Zn", "S", "Zn", "S", "Zn", "S", "Cd", "S", "Zn", "S", "Zn", "S", "Zn", "S", "Zn", "S", "Zn", "S", "Cd", "S", "Cd", "S", "Cd", "S"], "positions_A": [[0.0, 0.0, 0.964], [0.0, 1.412, 2.891], [1.998, 2.825, 2.891], [1.998, 4.238, 0.964], [0.0, 0.0, 4.818], [0.0, 1.412, 6.746], [1.998, 2.825, 6.746], [1.998, 4.238, 4.818], [0.0, 5.65, 0.964], [0.0, 7.062, 2.891], [1.998, 8.475, 2.891], [1.998, 9.888, 0.964], [0.0, 5.65, 4.818], [0.0, 7.062, 6.746], [1.998, 8.475, 6.746], [1.998, 9.888, 4.818], [3.995, 0.0, 0.964], [3.995, 1.412, 2.891], [5.993, 2.825, 2.891], [5.993, 4.238, 0.964], [3.995, 0.0, 4.818], [3.995, 1.412, 6.746], [5.993, 2.825, 6.746], [5.993, 4.238, 4.818], [3.995, 5.65, 0.964], [3.995, 7.062, 2.891], [5.993, 8.475, 2.891], [5.993, 9.888, 0.964], [3.995, 5.65, 4.818], [3.995, 7.062, 6.746], [5.993, 8.475, 6.746], [5.993, 9.888, 4.818]]}, "structure_after_relaxing": {"cell_A": [[7.99, 0.0, 0.0], [0.0, 11.3, 0.0], [0.0, 0.0, 7.665]], "symbols": ["Zn", "S", "Zn", "S", "Cd", "S", "Zn", "S", "Zn", "S", "Zn", "S", "Zn", "S", "Cd", "S", "Zn", "S", "Zn", "S", "Zn", "S", "Zn", "S", "Zn", "S", "Cd", "S", "Cd", "S", "Cd", "S"], "positions_A": [[0.018, 0.09, 0.977], [-0.0, 1.563, 2.768], [1.994, 2.805, 2.837], [2.011, 4.217, 0.964], [0.025, 0.052, 4.783], [0.004, 1.544, 6.821], [1.992, 2.806, 6.748], [1.888, 4.091, 4.788], [0.023, 5.535, 0.983], [0.121, 6.971, 2.873], [2.0, 8.476, 2.826], [1.982, 10.05, 1.053], [0.026, 5.527, 4.764], [0.001, 6.853, 6.704], [1.988, 8.448, 6.746], [2.117, 9.914, 4.686], [3.974, 0.102, 0.974], [3.987, 1.502, 2.875], [5.989, 2.809, 2.84], [5.977, 4.248, 0.979], [3.971, 0.094, 4.774], [3.976, 1.48, 6.707], [5.988, 2.817, 6.752], [6.11, 4.118, 4.782], [3.972, 5.533, 0.982], [3.877, 7.055, 2.753], [6.006, 8.433, 2.829], [6.001, 10.158, 0.964], [3.985, 5.504, 4.747], [4.003, 6.934, 6.81], [6.01, 8.449, 6.758], [5.867, 10.021, 4.792]]}}, "superlattice_before_relaxing": {"cell_A": [[7.99, 0.0, 0.0], [0.0, 11.3, 0.0], [0.0, 0.0, 31.311]], "symbols": ["Ge", "Ge", "Ge", "Ge", "Ge", "Ge", "Ge", "Ge", "Ge", "Ge", "Ge", "Ge", "Ge", "Ge", "Ge", "Ge", "Ge", "Ge", "Ge", "Ge", "Ge", "Ge", "Ge", "Ge", "Ge", "Ge", "Ge", "Ge", "Ge", "Ge", "Ge", "Ge", "Ge", "Ge", "Ge", "Ge", "Ge", "Ge", "Ge", "Ge", "Ge", "Ge", "Ge", "Ge", "Ge", "Ge", "Ge", "Ge", "Ge", "Ge", "Ge", "Ge", "Ge", "Ge", "Ge", "Ge", "Ge", "Ge", "Ge", "Ge", "Ge", "Ge", "Ge", "Ge", "Zn", "S", "Zn", "S", "Cd", "S", "Zn", "S", "Zn", "S", "Zn", "S", "Zn", "S", "Cd", "S", "Zn", "S", "Zn", "S", "Zn", "S", "Zn", "S", "Zn", "S", "Cd", "S", "Cd", "S", "Cd", "S", "Zn", "S", "Zn", "S", "Cd", "S", "Zn", "S", "Zn", "S", "Zn", "S", "Zn", "S", "Cd", "S", "Zn", "S", "Zn", "S", "Zn", "S", "Zn", "S", "Zn", "S", "Cd", "S", "Cd", "S", "Cd", "S"], "positions_A": [[7.99, 0.0, 0.999], [7.99, 1.412, 2.996], [1.998, 2.825, 2.996], [1.998, 4.238, 0.999], [7.99, 0.0, 4.994], [7.99, 1.412, 6.992], [1.998, 2.825, 6.992], [1.998, 4.238, 4.994], [7.99, 0.0, 8.989], [7.99, 1.412, 10.987], [1.998, 2.825, 10.987], [1.998, 4.238, 8.989], [7.99, 0.0, 12.984], [7.99, 1.412, 14.982], [1.998, 2.825, 14.982], [1.998, 4.238, 12.984], [7.99, 5.65, 0.999], [7.99, 7.062, 2.996], [1.998, 8.475, 2.996], [1.998, 9.888, 0.999], [7.99, 5.65, 4.994], [7.99, 7.062, 6.992], [1.998, 8.475, 6.992], [1.998, 9.888, 4.994], [7.99, 5.65, 8.989], [7.99, 7.062, 10.987], [1.998, 8.475, 10.987], [1.998, 9.888, 8.989], [7.99, 5.65, 12.984], [7.99, 7.062, 14.982], [1.998, 8.475, 14.982], [1.998, 9.888, 12.984], [3.995, 0.0, 0.999], [3.995, 1.412, 2.996], [5.993, 2.825, 2.996], [5.993, 4.238, 0.999], [3.995, 0.0, 4.994], [3.995, 1.412, 6.992], [5.993, 2.825, 6.992], [5.993, 4.238, 4.994], [3.995, 0.0, 8.989], [3.995, 1.412, 10.987], [5.993, 2.825, 10.987], [5.993, 4.238, 8.989], [3.995, 0.0, 12.984], [3.995, 1.412, 14.982], [5.993, 2.825, 14.982], [5.993, 4.238, 12.984], [3.995, 5.65, 0.999], [3.995, 7.062, 2.996], [5.993, 8.475, 2.996], [5.993, 9.888, 0.999], [3.995, 5.65, 4.994], [3.995, 7.062, 6.992], [5.993, 8.475, 6.992], [5.993, 9.888, 4.994], [3.995, 5.65, 8.989], [3.995, 7.062, 10.987], [5.993, 8.475, 10.987], [5.993, 9.888, 8.989], [3.995, 5.65, 12.984], [3.995, 7.062, 14.982], [5.993, 8.475, 14.982], [5.993, 9.888, 12.984], [0.018, 0.09, 16.958], [7.99, 1.563, 18.749], [1.994, 2.805, 18.818], [2.011, 4.217, 16.944], [0.025, 0.052, 20.764], [0.004, 1.544, 22.802], [1.992, 2.806, 22.728], [1.888, 4.091, 20.769], [0.023, 5.535, 16.964], [0.121, 6.971, 18.854], [2.0, 8.476, 18.807], [1.982, 10.05, 17.033], [0.026, 5.527, 20.744], [0.001, 6.853, 22.685], [1.988, 8.448, 22.727], [2.117, 9.914, 20.667], [3.974, 0.102, 16.955], [3.987, 1.502, 18.856], [5.989, 2.809, 18.82], [5.977, 4.248, 16.96], [3.971, 0.094, 20.754], [3.976, 1.48, 22.688], [5.988, 2.817, 22.732], [6.11, 4.118, 20.763], [3.972, 5.533, 16.962], [3.877, 7.055, 18.733], [6.006, 8.433, 18.81], [6.001, 10.158, 16.944], [3.985, 5.504, 20.728], [4.003, 6.934, 22.79], [6.01, 8.449, 22.739], [5.867, 10.021, 20.773], [0.018, 0.09, 24.623], [7.99, 1.563, 26.414], [1.994, 2.805, 26.483], [2.011, 4.217, 24.609], [0.025, 0.052, 28.429], [0.004, 1.544, 30.467], [1.992, 2.806, 30.393], [1.888, 4.091, 28.434], [0.023, 5.535, 24.629], [0.121, 6.971, 26.519], [2.0, 8.476, 26.472], [1.982, 10.05, 24.698], [0.026, 5.527, 28.41], [0.001, 6.853, 30.35], [1.988, 8.448, 30.392], [2.117, 9.914, 28.332], [3.974, 0.102, 24.62], [3.987, 1.502, 26.521], [5.989, 2.809, 26.485], [5.977, 4.248, 24.625], [3.971, 0.094, 28.419], [3.976, 1.48, 30.353], [5.988, 2.817, 30.397], [6.11, 4.118, 28.428], [3.972, 5.533, 24.627], [3.877, 7.055, 26.399], [6.006, 8.433, 26.475], [6.001, 10.158, 24.609], [3.985, 5.504, 28.393], [4.003, 6.934, 30.456], [6.01, 8.449, 30.404], [5.867, 10.021, 28.438]]}, "superlattice_after_relaxing": {"cell_A": [[7.99, 0.0, 0.0], [0.0, 11.3, 0.0], [0.0, 0.0, 31.311]], "symbols": ["Ge", "Ge", "Ge", "Ge", "Ge", "Ge", "Ge", "Ge", "Ge", "Ge", "Ge", "Ge", "Ge", "Ge", "Ge", "Ge", "Ge", "Ge", "Ge", "Ge", "Ge", "Ge", "Ge", "Ge", "Ge", "Ge", "Ge", "Ge", "Ge", "Ge", "Ge", "Ge", "Ge", "Ge", "Ge", "Ge", "Ge", "Ge", "Ge", "Ge", "Ge", "Ge", "Ge", "Ge", "Ge", "Ge", "Ge", "Ge", "Ge", "Ge", "Ge", "Ge", "Ge", "Ge", "Ge", "Ge", "Ge", "Ge", "Ge", "Ge", "Ge", "Ge", "Ge", "Ge", "Zn", "S", "Zn", "S", "Cd", "S", "Zn", "S", "Zn", "S", "Zn", "S", "Zn", "S", "Cd", "S", "Zn", "S", "Zn", "S", "Zn", "S", "Zn", "S", "Zn", "S", "Cd", "S", "Cd", "S", "Cd", "S", "Zn", "S", "Zn", "S", "Cd", "S", "Zn", "S", "Zn", "S", "Zn", "S", "Zn", "S", "Cd", "S", "Zn", "S", "Zn", "S", "Zn", "S", "Zn", "S", "Zn", "S", "Cd", "S", "Cd", "S", "Cd", "S"], "positions_A": [[7.99, 0.165, 1.162], [7.992, 1.665, 3.075], [2.001, 3.057, 3.068], [2.014, 4.274, 0.965], [7.993, 0.192, 5.025], [7.994, 1.622, 7.004], [2.001, 3.034, 7.029], [2.003, 4.466, 5.048], [7.995, 0.211, 8.994], [7.995, 1.619, 10.98], [2.001, 3.029, 11.032], [2.002, 4.438, 9.03], [7.991, 0.22, 12.967], [8.002, 1.496, 15.032], [2.0, 2.911, 14.915], [2.002, 4.472, 13.02], [7.989, 5.66, 1.05], [7.989, 7.271, 2.946], [1.995, 8.699, 3.038], [1.981, 10.063, 1.021], [7.992, 5.871, 4.98], [7.993, 7.27, 6.998], [2.0, 8.679, 7.051], [1.996, 10.076, 5.052], [7.994, 5.848, 8.994], [7.992, 7.261, 10.991], [2.0, 8.674, 11.034], [1.999, 10.097, 9.04], [7.987, 5.876, 13.004], [7.985, 7.139, 15.097], [1.997, 8.552, 14.949], [1.997, 10.102, 13.033], [3.994, 0.144, 1.076], [3.995, 1.65, 3.019], [5.991, 3.054, 3.063], [5.975, 4.269, 0.957], [3.996, 0.187, 4.993], [3.996, 1.617, 6.988], [5.994, 3.033, 7.03], [5.991, 4.464, 5.046], [3.997, 0.21, 8.993], [3.997, 1.614, 10.993], [5.995, 3.025, 11.036], [5.994, 4.438, 9.034], [3.999, 0.215, 12.993], [3.987, 1.494, 15.07], [5.994, 2.904, 14.953], [5.993, 4.453, 13.036], [3.996, 5.683, 1.134], [3.997, 7.288, 2.999], [5.996, 8.702, 3.054], [6.007, 10.065, 1.044], [3.997, 5.877, 5.008], [3.998, 7.274, 7.011], [5.996, 8.679, 7.051], [5.997, 10.08, 5.06], [3.997, 5.849, 8.993], [3.999, 7.265, 10.977], [5.996, 8.675, 11.012], [5.997, 10.102, 9.03], [4.003, 5.881, 12.978], [4.002, 7.143, 15.058], [5.995, 8.566, 14.91], [5.997, 10.1, 12.999], [0.03, -0.078, 16.833], [7.983, 1.345, 18.698], [1.981, 2.597, 18.766], [2.002, 4.133, 16.937], [0.017, -0.124, 20.745], [-0.004, 1.342, 22.793], [1.984, 2.598, 22.696], [1.88, 3.873, 20.732], [0.024, 5.553, 16.924], [0.128, 6.791, 18.942], [2.008, 8.249, 18.799], [1.992, 9.79, 16.968], [0.024, 5.31, 20.773], [-0.004, 6.663, 22.685], [1.985, 8.255, 22.659], [2.111, 9.745, 20.61], [3.964, -0.051, 16.91], [3.985, 1.306, 18.857], [5.992, 2.602, 18.777], [5.987, 4.162, 16.967], [3.971, -0.091, 20.746], [3.972, 1.277, 22.679], [5.979, 2.609, 22.7], [6.11, 3.904, 20.729], [3.974, 5.535, 16.844], [3.88, 6.855, 18.778], [6.012, 8.209, 18.765], [5.994, 9.9, 16.844], [3.981, 5.277, 20.741], [3.998, 6.742, 22.78], [6.004, 8.263, 22.671], [5.867, 9.837, 20.7], [0.016, -0.119, 24.613], [7.984, 1.347, 26.41], [1.983, 2.594, 26.429], [2.007, 4.018, 24.569], [0.025, -0.156, 28.446], [0.001, 1.4, 30.486], [2.015, 2.731, 30.428], [1.883, 3.874, 28.375], [0.021, 5.335, 24.615], [0.124, 6.771, 26.5], [2.009, 8.269, 26.416], [1.982, 9.842, 24.643], [0.026, 5.296, 28.369], [0.002, 6.728, 30.254], [1.966, 8.398, 30.41], [2.115, 9.725, 28.242], [3.971, -0.108, 24.605], [3.982, 1.304, 26.495], [5.986, 2.599, 26.428], [5.975, 4.049, 24.582], [3.97, -0.13, 28.377], [3.985, 1.316, 30.311], [5.972, 2.74, 30.402], [6.108, 3.917, 28.354], [3.97, 5.338, 24.616], [3.88, 6.84, 26.404], [6.009, 8.224, 26.43], [5.997, 9.948, 24.563], [3.977, 5.283, 28.407], [3.993, 6.824, 30.425], [6.026, 8.384, 30.457], [5.869, 9.829, 28.371]]}, "run_times": ["r²SCAN+rVV10 relaxation of a strained layer in VASP, 2 runs (4 to 32 atoms): 65 to 1,715 s each on 16 vCPUs (Intel Xeon).", "r²SCAN and HSE06 levels of a strained layer in VASP, 2 runs (4 to 32 atoms): 246 to 2,463 s each on 16 vCPUs (AMD EPYC, Intel Xeon).", "r²SCAN levels of a strained layer, without and with spin–orbit coupling, in VASP, 2 runs (4 to 32 atoms): 62 to 454 s each on 16 vCPUs (AMD EPYC, Intel Xeon).", "r²SCAN relaxation of the superlattice in VASP (128 atoms): 4,404 s on 60 vCPUs (AMD EPYC)."]}